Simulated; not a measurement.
{"material": "amorphous Si₅₆Ca₄₄ oxynitride with 31% N", "nominal_atomic_percent": {"Ca": 18.72, "N": 17.81, "O": 39.65, "Si": 23.82}, "how_its_cells_were_made": "The learned potential PET-MAD-S 1.6 cooled 6 melts of about 101 atoms (starting temperature 3700 to 4200 K) at 82 to 92 K/ps, with its pressure corrected to DFT's, to 45% of their starting temperature, and then to 300 K in a few ps. VASP, in r²SCAN+rVV10 without spin, then relaxed each glass's atoms and volume at 0 K. Springs kept the hot anions from pairing. So fast a quench leaves more disorder than a real glass has, and the composition may really crystallise or unmix.", "cell": "Number 2 of 6. One cell's values scatter about the glass's.", "atoms_in_the_cell": {"Ca": 19, "N": 18, "O": 40, "Si": 24}, "structure": {"method": "A learned potential's quench, last relaxed in r²SCAN+rVV10 by our DFT code.", "cubic_cell_side_angstrom": 10.954, "positions_angstrom": {"Ca": [[9.67, 5.68, 9.91], [0.99, 0.25, 4.95], [1.29, 8.22, 9.0], [7.69, 3.87, 7.74], [3.0, 3.59, 4.5], [7.31, 0.39, 6.26], [10.49, 1.74, 8.04], [9.92, 0.57, 2.0], [3.58, 5.74, 7.33], [4.33, 0.46, 4.48], [6.07, 10.87, 0.28], [4.57, 2.8, 1.41], [3.81, 8.7, 1.42], [1.38, 3.49, 10.42], [10.82, 3.76, 2.48], [6.57, 4.23, 4.4], [7.11, 7.17, 1.46], [3.64, 0.21, 9.0], [6.76, 7.59, 5.67]], "N": [[3.48, 6.98, 3.5], [9.16, 10.74, 8.05], [1.28, 10.18, 1.54], [3.77, 2.04, 6.21], [10.55, 5.76, 6.63], [10.26, 0.05, 10.65], [1.58, 1.53, 0.69], [0.91, 7.33, 2.34], [1.65, 7.18, 5.15], [2.7, 2.37, 8.81], [3.68, 4.23, 10.65], [8.75, 9.5, 5.68], [1.86, 3.98, 6.63], [6.27, 8.05, 8.23], [9.81, 7.15, 4.76], [4.93, 6.42, 1.17], [7.57, 0.2, 2.25], [9.41, 4.32, 4.28]], "O": [[4.46, 7.91, 5.76], [4.53, 4.44, 3.01], [5.98, 9.07, 1.89], [9.17, 2.41, 6.34], [4.91, 1.8, 10.2], [2.38, 1.29, 3.41], [8.94, 8.05, 8.16], [7.94, 1.19, 10.19], [1.25, 1.24, 6.84], [3.93, 0.19, 1.63], [6.99, 2.63, 1.32], [2.37, 9.26, 3.56], [10.49, 1.81, 3.98], [0.07, 8.63, 6.88], [9.52, 2.6, 1.01], [1.8, 10.27, 9.78], [3.59, 8.6, 8.1], [4.35, 6.6, 9.48], [2.93, 9.66, 5.76], [2.46, 6.72, 0.23], [6.47, 2.55, 6.4], [10.83, 3.98, 8.65], [1.55, 6.06, 8.31], [5.55, 1.95, 3.33], [7.81, 9.57, 10.07], [10.95, 7.52, 10.66], [5.14, 10.49, 6.99], [7.85, 6.95, 10.29], [4.73, 9.24, 10.29], [10.65, 9.5, 3.62], [6.18, 10.02, 4.42], [1.57, 4.88, 3.36], [4.81, 4.52, 5.83], [7.93, 2.22, 4.0], [5.01, 3.7, 8.24], [8.15, 8.65, 3.17], [0.28, 5.15, 0.69], [8.14, 3.82, 9.99], [7.82, 5.56, 6.08], [6.21, 6.39, 3.56]], "Si": [[8.2, 2.62, 0.11], [9.32, 8.71, 4.32], [1.83, 6.42, 3.54], [2.39, 0.64, 1.89], [9.35, 2.7, 4.75], [4.88, 8.13, 9.14], [4.98, 3.1, 6.65], [7.03, 1.69, 2.74], [9.45, 9.31, 7.21], [4.1, 3.04, 9.49], [0.94, 0.04, 10.93], [8.9, 10.8, 9.74], [1.0, 8.99, 2.67], [3.91, 5.87, 10.91], [4.21, 9.26, 6.73], [3.03, 8.18, 4.75], [6.91, 9.79, 3.0], [0.14, 7.23, 5.94], [4.78, 6.04, 2.82], [0.74, 4.85, 7.53], [0.88, 6.66, 0.73], [2.37, 2.42, 7.14], [9.32, 5.57, 5.39], [7.65, 8.12, 9.2]]}}, "density": {"method": "The volume that VASP's r²SCAN+rVV10 gave after the learned potential's quench.", "known_error": "It was 4% from the measured density (root mean square) in 45 oxide glasses and dense films.", "g_per_cm3": 2.94}, "thermal_conductivity": {"method": "Calculated by the harmonic theory of Allen and Feldman, in r²SCAN+rVV10 without spin, by our plane-wave PAW DFT code. That relaxed the cell's atoms again at its volume, to 0.003 eV/Å, and found its force constants by perturbation theory, at 500 eV and Γ. They were interpolated to 4×4×4 wavevectors, with the long-ranged forces of the Born charges. A mode's diffusivity sums its couplings to the others by the heat flux, and we gave that sum's delta function a Gaussian's standard deviation of 1.3 meV, which is four spacings of the lower half of the modes. The modes have Bose–Einstein statistics, and the structure is frozen at every temperature. Anharmonicity, the long free paths of sound waves, any electrons' heat and a film's interfaces are left out.", "known_error": "It usually reads low, and it failed its check on films. For about 55 bulk oxide glasses at room temperature, it gave a median 0.8 of the measured value, and 0.65 to 1.1 for eight in ten. About a quarter of those were measured as diffusivities, which we multiplied by our own heat capacities. For 19 oxide and nitride films the median was 0.8 too, but that range was 0.5 to 1.6, and it predicted the changes between one laboratory's films no better than assuming none. In–Zn and In–Ga–Zn oxides read 0.45 to 0.75, and no oxide of Hf or Zr could be checked. Other temperatures are nearly unchecked, and the cold values can be much lower still, as Si₃N₄'s was at 100 K.", "at_300_k_w_per_m_k": 0.901, "along_x_y_and_z_at_300_k_w_per_m_k": [0.877, 0.857, 0.97], "by_temperature_w_per_m_k": {"100 K": 0.471, "150 K": 0.649, "200 K": 0.765, "250 K": 0.844, "300 K": 0.901, "400 K": 0.976, "500 K": 1.02, "600 K": 1.05}}, "dielectric_response": {"method": "Perturbation theory in r²SCAN+rVV10 by our DFT code, on a shifted 2×2×2 mesh, with the ions' part from the harmonic modes at Γ. One soft mode can dominate that part in a cell.", "known_error": "These weren't themselves checked against measurements. In 356 oxide cells both constants were a median 2% above those of a method in VASP, whose static constant erred by about 25% against measured oxides. That one was 1.6 to 1.8 times too high for five of nine films with much La or Zr, and only 0.4 to 0.6 of the four highest measured constants, those of Nb₂O₅, SrTa₂O₆, LaLuO₃ and a bismuth borate.", "electronic_dielectric_constant": 3.14, "static_dielectric_constant": 9.95, "mean_born_charges_e": {"Ca": 2.4, "N": -2.25, "O": -1.94, "Si": 3.02}}, "run_times": ["r²SCAN+rVV10 relaxation, perturbation theory with a field and Allen–Feldman sums in our DFT code (101 atoms): 801 s on 16 vCPUs (AMD EPYC)."]}